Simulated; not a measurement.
{"formula": "Ac2NiMnO6", "space_group": "C2/m", "property": "Bader charges", "method": {"name": "r²SCAN+U (U = 2.4 eV on Ni and 1.7 eV on Mn), with Bader's analysis of the density", "program": "our DFT code", "known_error": "In our tests on over 100 crystals, our DFT code's and VASP's mean charges of an element differed by 0.01 e in the median, and by about 0.3 e at most, in perchlorates, where our DFT code's match a calculation with all the electrons."}, "notes": ["A Bader charge is not an oxidation state: in a salt it's usually smaller, and in an alloy it also counts how the atoms share the space.", "Our own script averages the atoms' charges, and gives any maximum of the density on a bond between two like atoms of a non-metal or metalloid to those atoms.", "The values leave out spin–orbit coupling.", "The remaining notes are on the crystal's structure and ground state.", "In our tests on oxides, the gap in r²SCAN with a U missed measured ones by 0.5 eV on average, and was about as often too wide as too narrow.", "r²SCAN+U can choose the wrong magnetic order, or give one to a crystal that really has none."], "values": {"mean_charges_e": {"Ni": 1.35, "Mn": 1.97, "Ac": 2.29, "O": -1.32}, "mean_basin_volumes_Å3": {"Ni": 7.9, "Mn": 6.5, "Ac": 19.5, "O": 11.3}}, "structure": {"cell": {"a": 9.626, "b": 5.552, "c": 5.577, "beta": 125.38}, "sites": [["Ni", "2a", 0, 0, 0], ["Mn", "2d", 0, 0.5, 0.5], ["Ac", "4i", 0.25, 0, 0.7496], ["O", "4i", 0.2578, 0, 0.2272], ["O", "8j", 0.0156, 0.2574, 0.2738]], "relaxed_in": "r²SCAN+U (U = 2.4 eV on Ni and 1.7 eV on Mn)", "starting_structure": "a calculated one from the Alexandria database"}, "ground_state": {"method": "r²SCAN+U", "program": "our DFT code", "energy_above_hull_meV_per_atom": 0, "magnetic_order": "ferromagnetic"}, "run_times": {"this_property": ["Our DFT code, r²SCAN+U single point with Bader charges (10 atoms, 384 k-points, spin-polarised): 46 s on 16 vCPUs (Intel Xeon)."]}}